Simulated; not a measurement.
{"series": "Core levels after a step on α-cristobalite SiO₂(101) with 4.9 single silanols per nm²: first Hf(MeCp)₂Me(OMe) binds at O–H and loses Me as CH₄; and in this step H₂O replaces the grafted group's L with OH, releasing HL", "what_changes": "which ligand L reacts", "about": "These values are gathered from the members' own records, and the series may have further members that aren't given here. A pair of members is compared in the methods that have both. The methods disagree on it if two put it in opposite orders, each by more than any stated margin, and it's otherwise too close to tell if one is within that margin. Signs are counted likewise. A percentage is null where the mean size is within the margin. Agreement between methods doesn't show that they're right.", "quantities": [{"quantity": "Hf 4f7/2 binding energy from the clean face's vacuum level, in eV", "methods_and_checks": ["Plane-wave PAW DFT in VASP 6.6.1, as the difference of total energies with and without a core hole, corrected on a surface for the hole's periodic images. Each functional takes the same structure, which r²SCAN+rVV10 in our DFT code relaxed, mostly from a learned potential's proposal. Each element's binding energies are tied to one measured line, so the functionals' agreement on their size shows little, and it's their changes between members that test them. The runs have a frozen core, and on our test molecules r²SCAN's 2p shifts of Al, Si, P and S were on average 6 to 7% larger than all-electron PySCF's, by up to 0.6 eV, and some metals' were off by as large a share or more. A small shift whose initial- and final-state parts nearly cancel can be off by a larger one. A member with unlike atoms of an element gives the sort that its note names. Unless the quantity names an element, that atom can be of another element from one member to the next, as the one that binds comes first. Outside metals each face has its own zero, its vacuum level, so a change of binding energy between faces includes that of their potentials, and spectra wouldn't show it as it stands. Members can differ in their site and coverage, and their own records have the known errors."], "members": [{"member": "MeCp", "note": "4f7/2 of Hf in C7H11HfO2, bonded to 2 O and 5 C, and to O of the surface; its sort is unchecked against measurements", "r²SCAN": 22.14, "HSE06": 22.1, "PBEsol": 21.82}, {"member": "OMe", "note": "4f7/2 of Hf in C12H15HfO, bonded to O and 10 C, and to O of the surface; its sort is unchecked against measurements", "r²SCAN": 21.95, "HSE06": 21.84, "PBEsol": 21.67}], "agreement": {"margin": 0.1, "all methods": {"on_each_member's_sign": {"agree": 2, "disagree": 0}, "on_each_pair's_order": {"agree": 1, "disagree": 0}}, "HSE06 against r²SCAN": {"on_each_member's_sign": {"agree": 2, "disagree": 0}, "on_each_pair's_order": {"agree": 1, "disagree": 0}, "mean_difference": -0.075, "mean_absolute_difference_as_percent_of_the_mean_size": 0.3, "mean_absolute_difference_in_changes_between_members_as_percent_of_their_mean_size": 36.8}, "PBEsol against r²SCAN": {"on_each_member's_sign": {"agree": 2, "disagree": 0}, "on_each_pair's_order": {"agree": 1, "disagree": 0}, "mean_difference": -0.3, "mean_absolute_difference_as_percent_of_the_mean_size": 1.4, "mean_absolute_difference_in_changes_between_members_as_percent_of_their_mean_size": 21.1}}}, {"quantity": "O 1s binding energy from the clean face's vacuum level, in eV", "methods_and_checks": ["Plane-wave PAW DFT in VASP 6.6.1, as the difference of total energies with and without a core hole, corrected on a surface for the hole's periodic images. Each functional takes the same structure, which r²SCAN+rVV10 in our DFT code relaxed, mostly from a learned potential's proposal. Each element's binding energies are tied to one measured line, so the functionals' agreement on their size shows little, and it's their changes between members that test them. The runs have a frozen core, and on our test molecules r²SCAN's 2p shifts of Al, Si, P and S were on average 6 to 7% larger than all-electron PySCF's, by up to 0.6 eV, and some metals' were off by as large a share or more. A small shift whose initial- and final-state parts nearly cancel can be off by a larger one. A member with unlike atoms of an element gives the sort that its note names. Unless the quantity names an element, that atom can be of another element from one member to the next, as the one that binds comes first. Outside metals each face has its own zero, its vacuum level, so a change of binding energy between faces includes that of their potentials, and spectra wouldn't show it as it stands. Members can differ in their site and coverage, and their own records have the known errors."], "members": [{"member": "MeCp", "note": "1s of O in C7H11HfO2, bonded to H and Hf; its sort is unchecked against measurements", "r²SCAN": 537.28, "HSE06": 537.25, "PBEsol": 537.31}, {"member": "OMe", "note": "1s of O in C12H15HfO, bonded to H and Hf; its sort is unchecked against measurements", "r²SCAN": 537.47, "HSE06": 537.41, "PBEsol": 537.53}], "agreement": {"margin": 0.1, "all methods": {"on_each_member's_sign": {"agree": 2, "disagree": 0}, "on_each_pair's_order": {"agree": 1, "disagree": 0}}, "HSE06 against r²SCAN": {"on_each_member's_sign": {"agree": 2, "disagree": 0}, "on_each_pair's_order": {"agree": 1, "disagree": 0}, "mean_difference": -0.045, "mean_absolute_difference_as_percent_of_the_mean_size": 0.0, "mean_absolute_difference_in_changes_between_members_as_percent_of_their_mean_size": 15.8}, "PBEsol against r²SCAN": {"on_each_member's_sign": {"agree": 2, "disagree": 0}, "on_each_pair's_order": {"agree": 1, "disagree": 0}, "mean_difference": 0.045, "mean_absolute_difference_as_percent_of_the_mean_size": 0.0, "mean_absolute_difference_in_changes_between_members_as_percent_of_their_mean_size": 15.8}}}, {"quantity": "C 1s binding energy from the clean face's vacuum level, in eV", "methods_and_checks": ["Plane-wave PAW DFT in VASP 6.6.1, as the difference of total energies with and without a core hole, corrected on a surface for the hole's periodic images. Each functional takes the same structure, which r²SCAN+rVV10 in our DFT code relaxed, mostly from a learned potential's proposal. Each element's binding energies are tied to one measured line, so the functionals' agreement on their size shows little, and it's their changes between members that test them. The runs have a frozen core, and on our test molecules r²SCAN's 2p shifts of Al, Si, P and S were on average 6 to 7% larger than all-electron PySCF's, by up to 0.6 eV, and some metals' were off by as large a share or more. A small shift whose initial- and final-state parts nearly cancel can be off by a larger one. A member with unlike atoms of an element gives the sort that its note names. Unless the quantity names an element, that atom can be of another element from one member to the next, as the one that binds comes first. Outside metals each face has its own zero, its vacuum level, so a change of binding energy between faces includes that of their potentials, and spectra wouldn't show it as it stands. Members can differ in their site and coverage, and their own records have the known errors."], "members": [{"member": "MeCp", "note": "1s of C in C7H11HfO2, bonded to 3 H and O; its sort is unchecked against measurements", "r²SCAN": 292.01, "HSE06": 292.03, "PBEsol": 291.93}, {"member": "OMe", "note": "1s of C in C12H15HfO, bonded to H, 2 C and Hf; its sort is unchecked against measurements", "r²SCAN": 290.22, "HSE06": 290.31, "PBEsol": 290.28}], "agreement": {"margin": 0.1, "all methods": {"on_each_member's_sign": {"agree": 2, "disagree": 0}, "on_each_pair's_order": {"agree": 1, "disagree": 0}}, "HSE06 against r²SCAN": {"on_each_member's_sign": {"agree": 2, "disagree": 0}, "on_each_pair's_order": {"agree": 1, "disagree": 0}, "mean_difference": 0.055, "mean_absolute_difference_as_percent_of_the_mean_size": 0.0, "mean_absolute_difference_in_changes_between_members_as_percent_of_their_mean_size": 3.9}, "PBEsol against r²SCAN": {"on_each_member's_sign": {"agree": 2, "disagree": 0}, "on_each_pair's_order": {"agree": 1, "disagree": 0}, "mean_difference": -0.01, "mean_absolute_difference_as_percent_of_the_mean_size": 0.0, "mean_absolute_difference_in_changes_between_members_as_percent_of_their_mean_size": 7.8}}}, {"quantity": "shift from the substrate's own line, of a surface atom that the species has changed, in eV", "methods_and_checks": ["Plane-wave PAW DFT in VASP 6.6.1, as the difference of total energies with and without a core hole, corrected on a surface for the hole's periodic images. Each functional takes the same structure, which r²SCAN+rVV10 in our DFT code relaxed, mostly from a learned potential's proposal. Each element's binding energies are tied to one measured line, so the functionals' agreement on their size shows little, and it's their changes between members that test them. The runs have a frozen core, and on our test molecules r²SCAN's 2p shifts of Al, Si, P and S were on average 6 to 7% larger than all-electron PySCF's, by up to 0.6 eV, and some metals' were off by as large a share or more. A small shift whose initial- and final-state parts nearly cancel can be off by a larger one. A member with unlike atoms of an element gives the sort that its note names. Unless the quantity names an element, that atom can be of another element from one member to the next, as the one that binds comes first. Outside metals each face has its own zero, its vacuum level, so a change of binding energy between faces includes that of their potentials, and spectra wouldn't show it as it stands. Members can differ in their site and coverage, and their own records have the known errors."], "members": [{"member": "MeCp", "note": "1s of surface O bonded to Si, and to Hf of the species; its sort is unchecked against measurements", "r²SCAN": -1.15, "HSE06": -1.16, "PBEsol": -1.07}, {"member": "OMe", "note": "1s of surface O bonded to Si, and to Hf of the species; its sort is unchecked against measurements", "r²SCAN": -1.51, "HSE06": -1.53, "PBEsol": -1.39}], "agreement": {"margin": 0.1, "all methods": {"on_each_member's_sign": {"agree": 2, "disagree": 0}, "on_each_pair's_order": {"agree": 1, "disagree": 0}}, "HSE06 against r²SCAN": {"on_each_member's_sign": {"agree": 2, "disagree": 0}, "on_each_pair's_order": {"agree": 1, "disagree": 0}, "mean_difference": -0.015, "mean_absolute_difference_as_percent_of_the_mean_size": 1.1, "mean_absolute_difference_in_changes_between_members_as_percent_of_their_mean_size": 2.8}, "PBEsol against r²SCAN": {"on_each_member's_sign": {"agree": 2, "disagree": 0}, "on_each_pair's_order": {"agree": 1, "disagree": 0}, "mean_difference": 0.1, "mean_absolute_difference_as_percent_of_the_mean_size": 7.5, "mean_absolute_difference_in_changes_between_members_as_percent_of_their_mean_size": 11.1}}}]}